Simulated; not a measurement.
{"compound": "Ru(acac)3", "formula": "C15H21O6Ru", "g_per_mol": 398.4, "ligands_with_charges_guessed_from_their_bond_lengths": {"acac": "CC(=O)C=C(C)[O-], bound by 2 O"}, "crystal": "The start is a measured structure (at 293 K, Reynolds et al., 1998, doi:10.1039/a706681c; COD 7027948). Some of its sites were disordered, and only one of each was kept. As it's used here, it's in P2_1/c and is made of molecules, with 4 C15H21O6Ru in a primitive cell.", "method": "Plane-wave PAW DFT in VASP 6.6.1, at 520 eV, without spin–orbit coupling. rev-vdW-DF2 relaxed the crystal, with its cell and in its starting symmetry unless a mode at Γ proved clearly unstable, and the free molecule. r²SCAN-D4, r²SCAN+rVV10 and, in all but the dearest crystals, PBE0-D4 are single points on those structures. The compound is taken to stay this crystal and to evaporate whole: melting, other crystal forms, the loss of a ligand and decomposition weren't calculated, so a value doesn't show that it can be sublimed. Each molecule is in a cube that keeps it over 9 Å from its images, with a dipole correction. The crystal's k-mesh is 2×2×1 for its energies, in a primitive cell of 7.4×13.8×15.9 Å, and repeats over at least 10.5 Å for its relaxation. PBE0's exact exchange is cut off at 7 Å in both phases. No larger or smaller molecule was tried in the vapour. Every method shares rev-vdW-DF2's harmonic vibrations. The crystal has no thermal expansion or disorder, which overstates the entropy of sublimation and the pressure. The gas is ideal, with one conformer and any mirror image. Above its melting point the real pressure is the liquid's, which is lower. The vibrations come from finite differences, of 0.015 Å in the gas and 0.015 Å in the crystal, in a cell of 344 atoms at one k-point, with Phonopy and no dipole–dipole correction. Imaginary modes count as real, and none as under 8 cm⁻¹. By our own approximation, each group that can turn has a weak further spring, so that its entropy tends to a free rotor's and doesn't grow without limit.", "known_errors": ["In a check against measurements, rev-vdW-DF2 met our marks for enthalpies and temperatures, but missed our mark for changes between like compounds. They're mostly halides, carbonyls, cyclopentadienyls and β-diketonates, with no amide or alkoxide. Some vibrations, single points and gases' shapes were redone after its first scores.", "On 69 measured crystals the enthalpy's mean error was 13% in rev-vdW-DF2, 13% in r²SCAN-D4, 19% in r²SCAN+rVV10 and 11% in PBE0-D4, with biases of +8%, +3%, +17% and +3%. Part of that is the measurements', as two of one compound differ by 13% on average, in the 39 that have several. In rev-vdW-DF2 the change between 92 like pairs was off by 14 kJ/mol (81% of its mean size), with the right sign in 40 of the 53 changes of 10 kJ/mol or more.", "On 29, the kelvins at which a measured pressure is reached were off by 8%, 12%, 8% and 12%, in that order of methods, and the pressures by a mean 1.0, 1.6, 1.0 and 1.7 powers of ten. For the 16 metal-organics, hypothetical packings included, log10 of the calculated pressure over the measured one averaged +1.2, +1.9, +0.1 and +2.4, and 9 M(acac)3's entropies of sublimation were 12 to 20% too high, which r²SCAN+rVV10's high enthalpies offset.", "Hypothetical packings were off by 24% in 25 enthalpies and 15% in 6 temperatures, in rev-vdW-DF2. The worst temperature, ZrBr4's, was off by -44%.", "A second DFT program, our DFT code, repeated 44 early crystals' static energies on the same structures. It differed by a mean 1.5% in r²SCAN+rVV10, but was always lower in rev-vdW-DF2: by 4 to 7% for compounds with carbon, and by up to 18% for halides.", "In small crystals, 680 eV (six tested) or finer grids (five) moved the static energies by 0.6% at most. Another 3 Å on the least vacuum and the mesh's least repeat (eleven) moved them by up to 0.3%, or 2% in SbI3. A larger cell for the vibrations moved six crystals' entropies by up to 1.6%, and their lowest optical modes by up to 7%, but in 39 whose first cell had forces of over 0.04 eV/Å it moved the entropy by up to 6%, and in 17 of those a low mode by 10 to 58%. ", "For a random 30 early molecules of over 35 atoms, a longer search of the gas's shapes, from another seed, gained at most 0.6 kJ/mol (0.3% of the static energy). "], "spin": {"net_unpaired_electrons": "1", "about": "The lowest that was found in r²SCAN, for the molecule in its starting shape. It's held in both phases, with the crystal's molecules parallel.", "others_in_kJ_per_mol_above_it": {"3": 157}}, "sublimation": [{"change": "Ru(acac)3, crystal → Ru(acac)3, gas", "static_energy_kJ_per_mol": {"rev-vdW-DF2": 145.8, "r²SCAN-D4": 138.1, "r²SCAN+rVV10": 154.3, "PBE0-D4": 134.5, "range": "19.8 kJ/mol, 14% of their mean size"}, "enthalpy_at_298_K_kJ_per_mol": {"rev-vdW-DF2": 140.4, "r²SCAN-D4": 132.7, "r²SCAN+rVV10": 148.9, "PBE0-D4": 129.1, "range": "19.8 kJ/mol, 14% of their mean size"}, "entropy_at_298_K_and_1_bar_J_per_mol_K": 270, "zero_point_change_kJ_per_mol": -5.4}], "vapour_pressure_over_the_crystal": {"°C": [25, 100, 150, 200], "log10_Pa": {"r²SCAN-D4": [-4.2, 0.5, 2.6, 4.3], "r²SCAN+rVV10": [-7.0, -1.8, 2.5], "PBE0-D4": [1.0, 3.1, 4.7]}, "K_at_which_it_is_133_Pa_(1_Torr)": {"rev-vdW-DF2": 434, "r²SCAN-D4": 410, "r²SCAN+rVV10": 461, "PBE0-D4": 399, "range": "62 K, 15% of their mean size"}}, "parts_of_the_first_static_energy_kJ_per_mol": {"parting_the_rigid_molecules_in_rev-vdW-DF2": 154.0, "their_relaxing_in_the_gas_in_rev-vdW-DF2": -8.1, "the_D4_term_of_r²SCAN-D4": 83.0, "the_D4_term_of_PBE0-D4": 141.1}, "in_rev-vdW-DF2": {"mean_bonds_Å": {"measured": {"Ru–O": 1.989}, "relaxed_crystal": {"Ru–O": 2.006}, "gas": {"Ru–O": 2.002}}, "crystal": {"density_g_per_cm3": 1.647, "short_contacts_between_molecules_Å": {"O···H": 2.28, "C···H": 2.76, "H···H": 2.22, "Ru···C": 4.33}, "lowest_optical_modes_at_Γ_cm-1": "10i 10 20 23 24 25 31 34 41 44 46 49", "space_group": "P2_1/c", "hall_symbol": "-P 2ybc", "cell_Å_and_degrees": [13.783, 7.417, 15.942, 90.0, 99.651, 90.0], "fractional_sites": "Ru 0.7354 0.7720 0.4730; O 0.6790 0.6947 0.5764; O 0.6046 0.8552 0.4130; O 0.7081 0.5234 0.4269; O 0.7966 0.8575 0.3749; O 0.8694 0.6873 0.5280; O 0.7587 0.0188 0.5261; C 0.5101 0.7334 0.5136; C 0.7745 0.5760 0.2992; C 0.9300 0.9774 0.5791; C 0.5865 0.6813 0.5793; C 0.5212 0.8175 0.4373; C 0.7299 0.4696 0.3547; C 0.8067 0.7560 0.3109; C 0.9400 0.7939 0.5619; C 0.8423 0.0785 0.5645; C 0.5622 0.6141 0.6625; C 0.4314 0.8712 0.3753; C 0.7046 0.2755 0.3341; C 0.8584 0.8417 0.2451; C 0.0379 0.7035 0.5880; C 0.8406 0.2681 0.5976; H 0.4347 0.7136 0.5249; H 0.7884 0.5114 0.2407; H 0.9964 0.0476 0.6090; H 0.5504 0.7296 0.7035; H 0.6239 0.5361 0.6972; H 0.4946 0.5323 0.6522; H 0.3731 0.9236 0.4080; H 0.4016 0.7516 0.3387; H 0.4509 0.9714 0.3302; H 0.7253 0.1906 0.3908; H 0.6244 0.2602 0.3144; H 0.7411 0.2247 0.2826; H 0.8818 0.9792 0.2647; H 0.9234 0.7613 0.2367; H 0.8094 0.8460 0.1829; H 0.0541 0.6117 0.5378; H 0.0973 0.8029 0.6029; H 0.0362 0.6193 0.6450; H 0.8001 0.3581 0.5490; H 0.8012 0.2702 0.6524; H 0.9152 0.3213 0.6184"}, "gas": {"Ru(acac)3": {"search": "The learned potential OrbMol-v2 relaxed 24 shaken starts, with any groups turned, and no other isomer tried. DFT relaxed the shape that it has in the crystal's start, and the potential's lowest. They ended within 0.3 kJ/mol.", "ligand_atoms_at_bonding_distance": "Ru has 6 O", "dipole_D_in_r²SCAN": 0.65, "symmetry_within_0.3_Å": {"symmetry_number": 2, "is_chiral": true}, "lowest_modes_cm-1": "27 35 37 39 47 52 53 59 66 75 87 88", "structure_Å": "Ru -0.093 0.008 0.061; O -1.533 1.400 0.282; O 1.012 0.807 1.520; O 0.774 1.245 -1.242; O 1.286 -1.423 -0.115; O -1.094 -0.800 -1.466; O -1.020 -1.180 1.399; C -0.243 2.843 1.689; C 2.611 -0.226 -1.720; C -1.979 -2.651 -0.225; C -1.368 2.511 0.902; C 0.838 2.006 1.982; C 1.871 0.960 -1.863; C 2.313 -1.322 -0.893; C -1.728 -1.929 -1.396; C -1.656 -2.249 1.090; C -2.511 3.483 0.775; C 1.915 2.458 2.932; C 2.342 2.035 -2.809; C 3.230 -2.517 -0.862; C -2.233 -2.430 -2.722; C -2.099 -3.084 2.262; H -0.254 3.820 2.172; H 3.519 -0.304 -2.319; H -2.542 -3.578 -0.330; H -3.446 2.996 1.092; H -2.635 3.763 -0.283; H -2.353 4.390 1.372; H 1.747 3.481 3.291; H 2.893 2.402 2.429; H 1.956 1.773 3.793; H 1.566 2.220 -3.568; H 2.484 2.977 -2.256; H 3.279 1.765 -3.309; H 2.667 -3.422 -1.138; H 4.084 -2.402 -1.542; H 3.601 -2.667 0.163; H -1.388 -2.532 -3.421; H -2.749 -3.394 -2.631; H -2.922 -1.690 -3.156; H -1.214 -3.430 2.818; H -2.693 -2.465 2.952; H -2.693 -3.953 1.952"}}}, "doubts": ["Some of these results are doubtful; see the notes after them."], "notes_on_the_results": {"doubts": ["One k-point may be too few for the crystal's vibrations (its gap is 0.2 eV, and their cell has forces of up to 0.01 eV/Å), so the entropy and its lowest modes are less sure."]}, "run_times": ["r²SCAN single point on a molecule, to choose its spin, in VASP, 2 runs (43 atoms): 131 to 326 s each on 16 vCPUs (AMD EPYC).", "rev-vdW-DF2 relaxation of a crystal and its cell in VASP (172 atoms): 6,559 s on 16 vCPUs (AMD EPYC).", "rev-vdW-DF2 force constants of a crystal by finite differences in VASP, 33 runs (344 atoms): 3,478 to 7,979 s each on 32 vCPUs (AMD EPYC, Intel Xeon).", "phonons and free energies from the force constants, in Phonopy (172 atoms): 5 s on 4 vCPUs (AMD EPYC).", "single points on a crystal, up to r²SCAN+rVV10, in VASP (172 atoms): 1,674 s on 16 vCPUs (AMD EPYC).", "single points on a crystal, up to PBE0, in VASP (172 atoms): 7,618 s on 32 vCPUs (AMD EPYC).", "rev-vdW-DF2 single point on a molecule in its crystal's shape, in VASP (43 atoms): 393 s on 16 vCPUs (Intel Xeon).", "a search of a molecule's shapes, with the learned potential OrbMol-v2 (43 atoms): 113 s on 8 vCPUs (AMD EPYC).", "rev-vdW-DF2 relaxation of a molecule in VASP, 2 runs (43 atoms): 1,422 to 11,451 s each on 16 vCPUs (AMD EPYC).", "rev-vdW-DF2 force constants of a molecule by finite differences in VASP, 4 runs (43 atoms): 2,524 to 3,700 s each on 16 vCPUs (AMD EPYC, Intel Xeon).", "single points on a molecule, up to r²SCAN+rVV10, in VASP (43 atoms): 1,955 s on 16 vCPUs (AMD EPYC).", "single points on a molecule, up to PBE0, in VASP (43 atoms): 1,185 s on 16 vCPUs (AMD EPYC)."]}